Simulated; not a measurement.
{"formula": "YAuSi", "space_group": "P6_3/mmc", "property": "surface energy and work function", "of": {"face": "(1 0 -1 0)", "termination": "Au (out of AuSi), with Si (out of AuSi) at 1.23 Å and 2 Y at 2.45 Å beneath it as cut"}, "method": {"name": "r²SCAN on a slab", "program": "dft", "known_error": "In our r²SCAN tests, work functions were 0.2 eV too low on average and up to 0.7 (37 faces of 16 crystals), and five elements' mean surface energies within 21% of measurement; compounds' are untested."}, "notes": ["The surface stress is rough: in our test on one face of a metal, it went from 0.8 to 1.9 N/m with the mesh and the thickness.", "The cut isn't flat, but goes round some atoms.", "The cut breaks 23.7 Y–Au (3.16 Å), 11.9 Y–Si (3.16 Å) and 5.9 Au–Si (2.45 Å) bonds per nm², for the two new faces together.", "The slab is bare and stoichiometric. A learned potential (PET-OMat) chose its cut and starting positions, from which r²SCAN relaxed it, with its middle held. A reconstruction may have been missed, and no other thickness was tried.", "The values leave out spin–orbit coupling.", "The remaining notes are on the crystal's structure and ground state.", "A measured crystal that otherwise matches it is reported with a distortion to a lower symmetry, which the calculated one lacks."], "values": {"surface_energy_J_per_m2": 1.52, "work_function_eV": 4.11, "tensile_surface_stress_averaged_over_directions_N_per_m": 0.5, "outer_atoms_move_out_from_slab_middle_A": {"Au": -0.27}}, "structure": {"cell": {"a": 4.247, "c": 7.947}, "sites": [["Y", "2a", 0, 0, 0], ["Au", "2c", "1/3", "2/3", 0.25], ["Si", "2d", "1/3", "2/3", 0.75]], "relaxed_in": "r²SCAN", "starting_structure": "a measured one from the Crystallography Open Database", "slab": {"atoms": 24, "thickness_A": 14.7, "surface_cell": {"a": 4.25, "b": 7.95, "gamma": 90.0}}}, "ground_state": {"method": "r²SCAN", "program": "dft", "energy_above_hull_meV_per_atom": 0, "magnetic_order": "none"}, "notes_on_the_results": {"notes": ["Another cut of this face gives 1.72 J/m².", "The remaining notes are on the crystal's structure and ground state.", "The crystal's relaxation began in space group P6_3mc with 6 atoms in the primitive cell, and ended within 0.03 Å of the higher symmetry of space group P6_3/mmc."]}, "run_times": {"this_property": ["The learned potential PET-OMat, first guess at the structure, which DFT may not use (6 atoms): 7 s on 4 vCPUs (AMD EPYC).", "The learned potential PET-OMat, screening and relaxations of candidate slabs, 3 runs (at most 112 atoms): from 22 s (1 face) to 3.1 min (13 faces) on 16 vCPUs, summing to 4.6 min.", "r²SCAN relaxation in a fixed cell, 5 runs (cell with vacuum): from 11 s (12 atoms, 81 k-points, 4 steps) to 87 s (30 atoms, 36 k-points, 6 steps) on 16 vCPUs (AMD EPYC), summing to 4.7 min.", "r²SCAN single point, 5 runs: from 24 s (12 atoms, 936 k-points) to 74 s (30 atoms, 65 k-points, cell with vacuum) on 16 vCPUs (AMD EPYC), summing to 4.3 min.", "r²SCAN single point, 4 runs: from 19 s (6 atoms, 1,521 k-points) to 1.8 min (6 atoms, 1,625 k-points) on 4 vCPUs (AMD EPYC), summing to 4.5 min.", "Together these used 3.9 vCPU-hours.", "These runs were for 5 cuts of its faces together."]}}